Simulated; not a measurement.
{"formula": "NiRhBO5", "space_group": "P-1", "property": "plasma frequency and Fermi velocity", "method": {"name": "r²SCAN+U (U = 2.4 eV on Ni)", "program": "The DFT code and BoltzTraP2 26.3.1", "known_error": "In our tests on 28 metals, its plasma frequencies missed the measured ones by 13% in the median and were mostly too high, most of all in the magnets Fe and FeSn, at 1.7 and 2.6 times the measured."}, "notes": ["BoltzTraP2 interpolated the bands from 2054 irreducible k-points. The sums over the Fermi surface are at 300 K, without spin–orbit coupling. The plasma frequency is Drude's, unscreened. All electrons are taken to have one mean free path λ, which isn't calculated. Correlations that make electrons heavier are left out.", "These figures depend on the U, and this method can leave a real Mott insulator metallic.", "These are the figures of the magnetic order that is given, and can change much with that order.", "The remaining notes are on the crystal's structure and ground state.", "r²SCAN+U can choose the wrong magnetic order, or give one to a crystal that really has none.", "With a U, an order of the d orbitals can distort a crystal far more than it really does."], "caution": "Some of these results are doubtful; see the notes after them.", "values": {"plasma_frequency_eV": 1.28, "rms_fermi_velocity_1e5_m_per_s": 1.54, "resistivity_times_mean_free_path_1e-16_ohm_m2": 50.1, "lowest_plasma_frequency_eV": 0.78, "highest_plasma_frequency_eV": 1.65, "resistivity_times_mean_free_path_along_best_axis_1e-16_ohm_m2": 32.0, "resistivity_times_mean_free_path_along_worst_axis_1e-16_ohm_m2": 105, "spin_polarisation_of_current_percent": 77}, "structure": {"cell": {"a": 4.935, "b": 5.168, "c": 6.849, "alpha": 106.57, "beta": 101.43, "gamma": 108.44}, "sites": [["Ni", "2i", 0.3502, 0.7093, 0.2974], ["Rh", "1a", 0, 0, 0], ["Rh", "1b", 0, 0, 0.5], ["B", "2i", 0.3024, 0.6819, 0.7427], ["O", "2i", 0.0289, 0.6486, 0.8072], ["O", "2i", 0.0819, 0.8953, 0.2369], ["O", "2i", 0.3125, 0.4029, 0.6191], ["O", "2i", 0.3279, 0.8704, 0.6089], ["O", "2i", 0.4385, 0.201, 0.0607]], "relaxed_in": "r²SCAN+U (U = 2.4 eV on Ni)", "starting_structure": "a calculated one from the Alexandria database"}, "ground_state": {"method": "r²SCAN+U", "program": "dft", "energy_above_hull_meV_per_atom": 146, "magnetic_order": "ferrimagnetic"}, "notes_on_the_results": {"notes": ["The plasma frequency is 1.65 eV at 5° from c, 1.25 at 12° from [1−10] and 0.78 at 23° from the normal to the bc plane, with a root mean square of 1.28.", "The resistivity times λ is 32.0 × 10⁻¹⁶ Ω m² at 4° from c, 52.4 at 9° from [1−10] and 105 at 26° from the normal to the bc plane, with a harmonic mean of 50.1.", "The mean plasma frequency is 1.20 eV for the majority spin and 0.43 eV for the minority spin, which add in squares. In these sums the two spins have 0.21 and 0.04 states per eV and atom, with root-mean-square velocities of 1.58 and 1.32 × 10⁵ m/s. With one relaxation time, the current's spin polarisation is 77%, in favour of the majority spin.", "In this method it has few carriers, whose number rests on a slight overlap of the bands, so these figures are only rough.", "The remaining notes are on the crystal's structure and ground state.", "The crystal's relaxation moved far from the starting structure.", "The crystal's relaxation began in space group C2/c with 16 atoms in the primitive cell, and didn't keep that symmetry.", "The crystal comes out as a metal with its U, which suits insulators: a U favours moments, and an order of charges or orbitals that would open a gap can be missed.", "The ground state leaves out spin–orbit coupling, which is strong on Rh, and can change or remove the moments, and with them the order and any gap."]}, "run_times": {"this_property": ["r²SCAN+U single point with band energies, 9 runs (16 atoms, 700 k-points, spin-polarised): from 46 s (bands at 380 k-points) to 72 s (bands at 514 k-points) on 16 vCPUs (AMD EPYC), summing to 9.4 min.", "BoltzTraP2, band interpolation and Boltzmann transport, 3 runs (16 atoms, 10 bands): from 6 s (761 irreducible k-points) to 19 s (2,054 irreducible k-points) on 4 vCPUs (Intel Xeon), summing to 32 s.", "Together these used 2.6 vCPU-hours."]}}